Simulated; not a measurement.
{"formula": "Sc4GeCBi", "space_group": "Cmcm", "property": "relaxed structure and formation energy", "method": {"name": "r²SCAN", "program": "our DFT code", "known_error": "On alloys and other crystals with few anions or none in our tests, it missed measured formation enthalpies by 0.05 eV per atom and volumes by 1.5% on average. Its competing phases and elements may have used any of our builds. Put on one zero, their energies agreed within 0.13 meV per atom in nine of ten, but about one magnetic run in fifty ended in another state."}, "notes": ["A learned potential took the relaxation's first steps, and DFT finished it. No distortion of lower symmetry was looked for, except any that an order of spins or orbitals brings, so the crystal may be unstable against one.", "The values with spin–orbit coupling rest on a further run, with no atom moved. All the others leave it out. In our tests on six compounds, our DFT code and VASP differed by 0.01 eV per atom on average in the coupling's effect on the formation energy.", "The hull is built from a list of measured and predicted phases of these elements, in the same method. Most of those were relaxed by a learned potential and then loosely by DFT, which in a few left the potential's cell as it was.", "In our tests the cohesive energies of 22 transition metals missed by 0.4 eV per atom on average, and a compound carries its elements' errors in proportion.", "Without spin–orbit coupling, which lowers free atoms of Tl, Pb, Bi and Po, the cohesive energy is too high.", "The states at the Fermi level are averaged over about 0.1 eV.", "A label such as Sc1 counts that element's sites, in the structure's order.", "Our list of phases has no other structure of this formula, so none was compared."], "values": {"formation_energy_eV_per_atom": -0.84, "energy_above_hull_meV_per_atom": 20, "cohesive_energy_eV_per_atom": 5.11, "band_gap_eV": 0.0, "states_at_fermi_level_per_eV_per_atom": 0.69, "unenhanced_sommerfeld_coefficient_mJ_per_K2_per_mol_of_atoms": 1.63, "density_g_per_cm3": 5.5, "volume_Å3_per_atom": 20.42, "magnetic_order": "none", "formation_energy_with_spin_orbit_eV_per_atom": -0.828, "band_gap_with_spin_orbit_eV": 0.0, "states_at_fermi_level_with_spin_orbit_per_eV_per_atom": 0.69, "dimensions_of_bonding": 3, "is_polar": false, "nearest_neighbours_Å": {"Sc–C": 2.21, "Sc–Ge": 2.92, "Sc–Bi": 2.93}, "neighbours": {"Sc1": "1 C at 2.31 Å, 3 Ge (1 at 2.92 and 2 at 3.15 Å), 2 Bi at 3.13 Å and 4 Sc at 3.24 Å", "Sc2": "1 C at 2.25 Å, 3 Bi (1 at 2.93 and 2 at 3.13 Å), 4 Sc at 3.12 Å and 2 Ge at 3.13 Å", "Sc3": "2 C at 2.21 Å (180° apart), 2 Ge at 2.99 Å, 2 Bi at 3.10 Å and 8 Sc (2 at 3.12, 4 at 3.13 and 2 at 3.24 Å)", "Ge": "9 Sc at 2.92 to 3.15 Å", "C": "6 Sc (4 at 2.21, 1 at 2.25 and 1 at 2.31 Å) [CSc₆ octahedron]", "Bi": "9 Sc (1 at 2.93, 4 at 3.10 and 4 at 3.13 Å)"}, "lowest_mixture_of_other_formulas": [{"formula": "Sc4CBi2", "space_group": "I4/mmm", "share_of_atoms": 0.375, "formation_energy_eV_per_atom": -0.828, "structure_is_from": "OQMD"}, {"formula": "Sc10Ge6C", "space_group": "P-31m", "share_of_atoms": 0.304, "formation_energy_eV_per_atom": -0.94, "structure_is_by_analogy": true}, {"formula": "Sc3GeC", "space_group": "Pm-3m", "share_of_atoms": 0.179, "formation_energy_eV_per_atom": -0.851, "structure_is_by_analogy": true}, {"formula": "Sc2CBi", "space_group": "P6_3/mmc", "share_of_atoms": 0.143, "formation_energy_eV_per_atom": -0.779, "structure_is_from": "OQMD"}], "energy_above_that_mixture_meV_per_atom": 20}, "structure": {"cell": {"a": 6.25, "b": 14.603, "c": 6.264}, "sites": [["Sc", "4c", 0, 0.0878, 0.25], ["Sc", "4c", 0, 0.4002, 0.25], ["Sc", "8d", 0.25, 0.25, 0], ["Ge", "4c", 0, 0.888, 0.25], ["C", "4c", 0, 0.246, 0.25], ["Bi", "4c", 0, 0.6012, 0.25]], "relaxed_in": "r²SCAN", "before_relaxation": {"source": "a calculated one from the Alexandria database", "space_group": "Cmcm", "cell": {"a": 6.276, "b": 14.675, "c": 6.286}, "sites": [["Sc", "4c", 0, 0.0884, 0.25], ["Sc", "4c", 0, 0.3995, 0.25], ["Sc", "8d", 0.25, 0.25, 0], ["Ge", "4c", 0, 0.888, 0.25], ["C", "4c", 0, 0.2456, 0.25], ["Bi", "4c", 0, 0.6006, 0.25]]}}, "notes_on_the_results": {"notes": ["The formation energy is relative to hcp Sc (ferromagnetic in r²SCAN, unlike the real metal; the moments lower that metal by about 40 meV per Sc atom), diamond Ge, graphite and rhombohedral Bi.", "No lower state came from starting with parallel or opposed spins. The first, coarse run had moments, which died in the relaxation."]}, "run_times": {"relaxation_and_ground_state": ["The learned potential PET-MAD, first guess at the structure, which DFT may not use (14 atoms): 13 s on 4 vCPUs (AMD EPYC).", "Our DFT code, r²SCAN single point, 2 runs (14 atoms): 12 s (120 k-points, light settings) and 21 s (36 k-points, spin-polarised) on 4 vCPUs (AMD EPYC).", "Our DFT code, r²SCAN single point, 9 runs: from 9 s (14 atoms, 120 k-points, spin-polarised, light settings) to 37 s (28 atoms, 60 k-points, spin-polarised, light settings) on 16 vCPUs (AMD EPYC), summing to 2.4 min.", "Our DFT code, r²SCAN relaxation, 2 runs (14 atoms, 144 k-points, spin-polarised, 5 steps): 31 to 32 s each on 16 vCPUs (AMD EPYC).", "Our DFT code, r²SCAN single point with band energies (14 atoms, 160 k-points, bands at 166 k-points): 20 s on 16 vCPUs (AMD EPYC).", "Our DFT code, r²SCAN single point with density of states (14 atoms, 72 k-points, 576-point k-mesh for the density of states): 16 s on 16 vCPUs (AMD EPYC).", "Our DFT code, r²SCAN+SOC single point with density of states (14 atoms, 72 k-points, 576-point k-mesh for the density of states): 46 s on 16 vCPUs (AMD EPYC).", "Together these used 80 vCPU-minutes."]}}